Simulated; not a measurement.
{"formula": "Sr3Ga2SnSi", "space_group": "Imm2", "property": "electric field gradients and quadrupole couplings", "method": {"name": "r²SCAN", "program": "dft", "known_error": "In our tests on 74 crystals, 83 quadrupole couplings of various elements lay typically 10% from the measured ones, and within 25% four times in five, though small ones can be far off."}, "notes": ["The gradients are for atoms at rest. Vzz is the tensor's principal value of largest size. A coupling is the size of eQVzz/h, for the isotope's tabulated quadrupole moment Q (Stone, IAEA, INDC(NDS)-0833, 2021). A site's number counts its element's sites in the structure's order.", "Spin–orbit coupling is left out, which can move the gradients at and beside Sn. In our tests it moved some heavy elements' by next to nothing, and Bi's in Bi₂Se₃ by over half."], "caution": "Some of these results are doubtful; see the notes after them.", "values": {"sites": {"Sr1": {"Vzz_1e21_V_per_m2": -0.55, "asymmetry": 0.71, "isotope": "87Sr", "quadrupole_coupling_size_MHz": 4.03, "highest_NQR_line_MHz": 0.643}, "Sr2": {"Vzz_1e21_V_per_m2": -1.38, "asymmetry": 0.05, "isotope": "87Sr", "quadrupole_coupling_size_MHz": 10.2, "highest_NQR_line_MHz": 1.7}, "Sr3": {"Vzz_1e21_V_per_m2": -2.28, "asymmetry": 0.67, "isotope": "87Sr", "quadrupole_coupling_size_MHz": 16.8, "highest_NQR_line_MHz": 2.69}, "Ga1": {"Vzz_1e21_V_per_m2": -2.67, "asymmetry": 0.28, "Vzz_axis": "along c (towards a neighbouring Ga)", "isotope": "69Ga", "quadrupole_coupling_size_MHz": 11.0, "highest_NQR_line_MHz": 5.58}, "Ga2": {"Vzz_1e21_V_per_m2": -3.58, "asymmetry": 0.6, "Vzz_axis": "along c (towards a neighbouring Ga)", "isotope": "69Ga", "quadrupole_coupling_size_MHz": 14.8, "highest_NQR_line_MHz": 7.84}, "Sn": {"Vzz_1e21_V_per_m2": -7.9, "asymmetry": 0.43}, "Si": {"Vzz_1e21_V_per_m2": 2.2, "asymmetry": 0.83}}}, "structure": {"cell": {"a": 4.312, "b": 4.869, "c": 19.314}, "sites": [["Sr", "2a", 0, 0, 0], ["Sr", "2a", 0, 0, 0.3647], ["Sr", "2b", 0, 0.5, 0.6766], ["Ga", "2b", 0, 0.5, 0.1123], ["Ga", "2b", 0, 0.5, 0.2381], ["Sn", "2a", 0, 0, 0.8192], ["Si", "2a", 0, 0, 0.5421]], "relaxed_in": "r²SCAN", "starting_structure": "a calculated one from the Open Quantum Materials Database"}, "ground_state": {"method": "r²SCAN", "program": "dft", "energy_above_hull_meV_per_atom": 23, "magnetic_order": "none"}, "notes_on_the_results": {"notes": ["By Löwdin's projections, Ga1's p orbital along the axis of Vzz holds 0.76 electrons, and the two across it 0.78 each on average; Ga2's p orbital along the axis of Vzz holds 0.77 electrons, and the two across it 0.77 each on average. These counts move charge from anions to cations, so they compare only between sites with like neighbours, and to about 0.03 electron. In our tests an imbalance of under 0.2 electron followed the gradient poorly.", "At Sr1, Sr2, Sr3, Sn and Si, a coarser mesh of k-points may change the gradient by up to a quarter, or by 0.04 × 10²¹ V/m² where it is small.", "Where the asymmetry is near 1, Vzz's sign and axis say little."]}, "run_times": {"this_property": ["r²SCAN single point with electric field gradients, 2 runs (7 atoms): 15 s (1,125 k-points) and 27 s (2,160 k-points) on 16 vCPUs (AMD EPYC).", "r²SCAN single point (7 atoms, 480 k-points): 34 s on 4 vCPUs (AMD EPYC).", "Together these used 13 vCPU-minutes."]}}